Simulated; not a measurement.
{"formula": "Au3P11", "space_group": "Cm", "property": "refractive index and optical absorption", "method": {"name": "r²SCAN by independent particles, moved to HSE06's gap, without excitons, local fields, phonons or spin–orbit coupling", "program": "dft", "known_error": "In our tests on 54 crystals with direct gaps over 1.2 eV, it missed the refractive index measured below the gap by 3% on average, while Abbe numbers were about a quarter too high, and absorption near the edge was often only half the measured."}, "notes": ["If p, d or f levels of Au form a band edge, spin–orbit coupling mixes them, which can brighten a weak or forbidden transition, though not one that parity forbids, and can shrink the spread between polarisations.", "The onsets share the error of HSE06's gap. In our tests on 150 semiconductors to which it gave 1 to 4 eV, HSE06 missed the measured gap by 0.3 eV on average, and was up to about 1 eV too narrow in ionic ones."], "caution": "Some of these results are doubtful; see the notes after them.", "structure": {"cell": {"a": 12.907, "b": 7.536, "c": 6.506, "beta": 118.89}, "sites": [["Au", "2a", 0, 0, 0], ["Au", "2a", 0.3034, 0, 0.8752], ["Au", "2a", 0.6005, 0, 0.7998], ["P", "2a", 0.0996, 0, 0.7559], ["P", "2a", 0.5121, 0, 0.0583], ["P", "2a", 0.7823, 0, 0.7498], ["P", "4b", 0.0161, 0.2347, 0.5353], ["P", "4b", 0.0747, 0.2513, 0.2644], ["P", "4b", 0.2642, 0.2688, 0.5254], ["P", "4b", 0.3336, 0.3492, 0.292]], "relaxed_in": "r²SCAN", "starting_structure": "a calculated one from the Open Quantum Materials Database"}, "values": {"refractive_index_at_long_wavelengths": 3.61, "electronic_permittivity": 13.0, "refractive_index_at_589_nm": 4.83, "refractive_index_at_589_nm_by_polarisation": {"nearly perpendicular to the bc plane": 4.72, "along b": 4.74, "at 6° from c": 5.04}, "birefringence_at_long_wavelengths": 0.078, "birefringence_at_589_nm": 0.327, "abbe_number": null, "onset_of_direct_absorption_at_1_per_μm_eV": 1.74, "onset_above_band_gap_eV": 0.66, "onset_of_direct_absorption_at_10_per_μm_eV": 2.05, "direct_absorption_at_589_nm_per_μm": 13, "efficiency_of_an_ideal_solar_cell_0.5_μm_thick_by_direct_absorption_percent": 16.4}, "ground_state": {"method": "r²SCAN", "program": "dft", "energy_above_hull_meV_per_atom": 20, "magnetic_order": "none"}, "notes_on_the_results": {"notes": ["Every transition is moved up by 0.43 eV, which makes the least direct gap 1.49 eV, as in HSE06. The band gap in HSE06 is 1.08 eV, and without phonons nothing is absorbed between the two.", "The transition across r²SCAN's least direct gap, at Γ, is weak: its Kane energy 2|p|²/m is 0.30 eV, as a mean over polarisations. The first transition at that point whose mean Kane energy is 1 eV or more lies 0.25 eV higher.", "Some polarisation reaches 1 per μm at 1.67 eV, and at 1.92 eV all of them do, a spread of 0.24 eV. The first polarisation lies at 58° from c and the last at 10° from a, 70° apart.", "Up to 8 eV, the mean ε₂, smoothed, has a peak of 16 at 3.6 eV.", "Light of 589 nm lies above the direct gap, so the index there is the real part of a complex one, which we haven't tested and which can change fast with the wavelength. The mean index rises by 0.1324 from 656 to 486 nm, for an Abbe number of 29.0, which doesn't count, since the crystal absorbs at or near those wavelengths.", "Sunlight (AM1.5G) offers 44.6 mA/cm² above the band gap of 1.08 eV, of which a film 500 nm thick on a mirror, with no reflection at its front, absorbs 23.1 by direct transitions. With only the radiative loss of a perfect absorber with that gap, a film's efficiency would be 16.4%. With so indirect a gap a real film also absorbs with a phonon's help, as silicon does, and could be far more efficient.", "The remaining notes are on the crystal's structure and ground state.", "The crystal's relaxation moved far from the starting structure.", "At its size, the gap in r²SCAN is typically 20 to 40% too narrow, by our tests, and can be under half the real one."]}, "run_times": {"this_property": ["HSE06 single point with band energies (14 atoms, 60 k-points, bands at 7 k-points): 47 s on 16 vCPUs (AMD EPYC).", "r²SCAN single point with independent-particle optics, 2 runs (14 atoms, 128 k-points): 55 s (1 k-point for the optics, 20 empty bands) and 18 min (54 empty bands) on 4 vCPUs (AMD EPYC).", "Together these used 90 vCPU-minutes."]}}